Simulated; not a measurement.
{"formula": "MgHgCd2S4", "space_group": "I-42m", "property": "point defect", "of": {"defect": "S vacancy"}, "method": {"name": "DD-RSH-CAM supercell at one k-point, with the atoms held where r²SCAN+rVV10 left them after a search in PBEsol, and corrected for its size", "program": "VASP 6.6.1, with our DFT code for the band gap and the permittivities, and pydefect 0.10.1 for the correction", "known_error": "Seven anion vacancies' levels were 0.2 eV from measured ones on average."}, "notes": ["Charges from +2 to −2 were calculated, in a supercell of 48 atoms whose images lie 10.9 Å apart. There, at one mean-value k-point, away from Γ, VASP relaxed 14 defect structures with PBEsol, and then, with r²SCAN+rVV10, the best at each charge that the defect held. A relaxation stops, often at its first step in the second functional, once it is predicted to gain under 4 meV more in the first or 8 meV in the second, and that gain is counted. One that runs out of steps may have up to 50 meV left. The size correction (after Kumagai and Oba) uses a static permittivity of 9.7 to 10.7 by axis.", "Only the nearest neighbours are listed, so longer bonds may be left out.", "The remaining notes are on the crystal's structure and ground state.", "The gap in r²SCAN+rVV10 is typically 20 to 30% too narrow, by our tests."], "values": {"host_band_gap_eV": 2.79, "stable_charges": [2, 0], "transition_levels": [{"charges": "+2/0", "above_valence_band_eV": 1.65, "below_conduction_band_eV": 1.14}]}, "structure": {"cell": {"a": 5.8, "c": 11.644}, "sites": [["Mg", "2a", 0, 0, 0], ["Hg", "2b", 0, 0, 0.5], ["Cd", "4d", 0, 0.5, 0.25], ["S", "8i", 0.2409, 0.2409, 0.1227]], "relaxed_in": "r²SCAN+rVV10", "starting_structure": "a calculated one from the Alexandria database"}, "ground_state": {"method": "r²SCAN+rVV10", "program": "our DFT code", "energy_above_hull_meV_per_atom": 29, "magnetic_order": "none"}, "notes_on_the_results": {"notes": ["VASP then ran DD-RSH-CAM on five of the defect's structures and on the perfect cell, with the atoms held. Those are the states that were stable in r²SCAN or might become so, and the hybrid hasn't tested any other charge. The valence-band top is the perfect cell's highest level, moved by r²SCAN's step from its k-point to the true top, and the gap of 2.8 eV is DD-RSH-CAM's by our DFT code. These values leave out spin–orbit coupling, which hardly changes the ground state's gap. DD-RSH-CAM's share of exact exchange falls from 100% at short range to 18% at long range, which is the inverse of the crystal's electronic permittivity, and is half way between at 0.4 Å.", "As the Fermi level rises through the gap, the defect's charge goes from +2 to 0. (+2/0) lies 1.65 eV above the valence-band top and 1.14 eV below the conduction-band bottom. It takes more than one electron at once (negative U), and there the charge +1 lies 0.54 eV higher. No negative state was found to be stable in the gap (though the crossing (0/−1) lies only 0.35 eV inside the conduction band).", "Counting from the valence-band top, the study from r²SCAN+rVV10's energies, in HSE06's gap of 2.2 eV, has (+2/0) at 1.00 eV. That puts (+2/0) 1.21 eV below HSE06's conduction-band bottom.", "At a charge of +2, its nearest Mg (at first 2.44 Å away) moves about 0.6 Å outwards, its 2 nearest Cd (at first 2.53 Å away) move about 0.6 Å outwards, and its nearest Hg (at first 2.56 Å away) moves about 0.6 Å outwards. At a charge of 0, one Hg atom nearby moves 1.1 Å towards the site, and then has 3 S at 2.85 to 2.91 Å and 2 Cd at 2.92 to 3.00 Å."]}, "run_times": {"this_property": ["Our DFT code, r²SCAN DFPT permittivity and Born charges with their ground state (8 atoms, 75 k-points, further k-points of its own for the field's response): 18 s on 16 vCPUs (Intel Xeon).", "Our DFT code, RPA@r²SCAN dielectric matrix at one q-point with its ground state (8 atoms, 4 k-points, 817 empty bands, 150 eV screening cutoff): 18 s on 16 vCPUs (AMD EPYC).", "Our DFT code, DD-RSH-CAM single point (8 atoms, 75 k-points): 28 s on 16 vCPUs (AMD EPYC).", "Our DFT code, r²SCAN single point, 2 runs (8 atoms): 6 s (75 k-points) and 14 s (200 k-points) on 4 vCPUs (Intel Xeon 6975P-C).", "Our DFT code, r²SCAN single point with band energies, 3 runs (8 atoms): from 8 s (75 k-points, bands at 3 k-points) to 12 s (75 k-points, bands at 49 k-points) on 4 vCPUs, summing to 30 s.", "Our DFT code, HSE06 single point (8 atoms, 75 k-points): 26 s on 16 vCPUs (AMD EPYC).", "Our DFT code, r²SCAN DFPT Γ-point phonons, permittivity and Born charges with their ground state (8 atoms, 75 k-points, further k-points of its own for the field's response): 33 s on 16 vCPUs (AMD EPYC).", "pydefect, finite-size charge corrections, 22 runs: 2 to 5 s each on 4 vCPUs, summing to 59 s.", "Its runs, timed or not, include those on the perfect crystal, and the semilocal search for the defect's structures."]}}